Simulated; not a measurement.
{"formula": "NaPrS2", "space_group": "R-3m", "property": "electric field gradients and quadrupole couplings", "method": {"name": "r²SCAN", "program": "our DFT code", "known_error": "In our tests on 74 crystals, 83 quadrupole couplings of various elements lay typically 10% from the measured ones, and within 25% four times in five, though small ones can be far off."}, "notes": ["The gradients are for atoms at rest. Vzz is the tensor's principal value of largest size. A coupling is the size of eQVzz/h, for the isotope's tabulated quadrupole moment Q (Stone, IAEA, INDC(NDS)-0833, 2021).", "Any hyperfine field from the 4f moments of Pr is left out.", "The remaining notes are on the crystal's structure and ground state.", "Pr is calculated as trivalent, with its 4f electrons held in the core, so their moment and levels are left out. Its PAW file is pslibrary's, regenerated with an added f projector that was set by agreement with VASP.", "The gap in r²SCAN is usually too narrow, but the 4f levels that are left out, above all Pr's and Tb's, can really lie inside a wide gap, and make the real one narrower still."], "caution": "The crystal's structure or ground state is in some doubt; see the notes after the results.", "values": {"sites": {"Na": {"Vzz_1e21_V_per_m2": 0.012, "asymmetry": 0.0, "Vzz_axis": "along c", "isotope": "23Na", "quadrupole_coupling_size_MHz": 0.03, "highest_NQR_line_MHz": 0.015}, "Pr": {"Vzz_1e21_V_per_m2": null}, "S": {"Vzz_1e21_V_per_m2": -0.061, "asymmetry": 0.0, "isotope": "33S", "quadrupole_coupling_size_MHz": 0.102, "highest_NQR_line_MHz": 0.051}}}, "structure": {"cell": {"a": 4.159, "c": 19.965}, "sites": [["Na", "3a", 0, 0, 0], ["Pr", "3b", 0, 0, 0.5], ["S", "6c", 0, 0, 0.2457]], "relaxed_in": "r²SCAN", "starting_structure": "a calculated one from the Materials Project"}, "ground_state": {"method": "r²SCAN", "program": "our DFT code", "energy_above_hull_meV_per_atom": 0, "magnetic_order_without_4f_moments": "none"}, "notes_on_the_results": {"notes": ["In 10²¹ V/m², Vzz comes out as +3.26 (asymmetry 0.00) at Pr. That isn't given as a value, since the 4f electrons are frozen as a round shell, which leaves out their own gradient.", "The remaining notes are on the crystal's structure and ground state.", "Only estimates put some other structures of this formula higher, so one may still be lower. They rest on stored DFT results in our DFT code's r²SCAN+rVV10, shifted by a fit to the scale of our DFT code's r²SCAN. Only the shift depends on structures that a learned potential relaxed."]}, "run_times": {"this_property": ["Our DFT code, r²SCAN single point with electric field gradients (4 atoms, 392 k-points): 5 s on 4 vCPUs (Intel Xeon)."]}}